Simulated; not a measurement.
{"formula": "CsCaErBr6", "space_group": "P312", "property": "Bader charges", "method": {"name": "r²SCAN+rVV10, with Bader's analysis of the density", "program": "our DFT code", "known_error": "In our tests on ten compounds of lanthanides with 4f in the core, our DFT code's charge on the lanthanide was 0.03 to 0.08 e higher than VASP's, and no other element's differed by more."}, "notes": ["A Bader charge is not an oxidation state: in a salt it's usually smaller, and in an alloy it also counts how the atoms share the space.", "Our own script averages the atoms' charges, and gives any maximum of the density on a bond between two like atoms of a non-metal or metalloid to those atoms.", "The remaining notes are on the crystal's structure and ground state.", "Er is calculated as trivalent, with its 4f electrons held in the core, so their moment and levels are left out. Its PAW file is pslibrary's, regenerated with an added f projector that was set by agreement with VASP.", "The gap in r²SCAN+rVV10 is usually too narrow, but the 4f levels that are left out, above all Pr's and Tb's, can really lie inside a wide gap, and make the real one narrower still."], "structure": {"cell": {"a": 7.345, "c": 7.737}, "sites": [["Cs", "1a", 0, 0, 0], ["Ca", "1d", "1/3", "2/3", 0.5], ["Er", "1f", "2/3", "1/3", 0.5], ["Br", "6l", 0.3822, 0.0115, 0.7104]], "relaxed_in": "r²SCAN+rVV10", "starting_structure": "a calculated one from the Alexandria database"}, "values": {"mean_charges_e": {"Cs": 0.88, "Ca": 1.56, "Er": 2.04, "Br": -0.75}, "mean_basin_volumes_Å3": {"Cs": 40.3, "Ca": 13.7, "Er": 15.1, "Br": 43.0}}, "ground_state": {"method": "r²SCAN+rVV10", "program": "our DFT code", "energy_above_hull_meV_per_atom": 30, "magnetic_order_without_4f_moments": "none"}, "notes_on_the_results": {"notes": ["The basins leave out 9% of the cell, where the density is under 0.001 electrons per bohr³."]}, "run_times": {"this_property": ["Our DFT code, r²SCAN+rVV10 single point with Bader charges (9 atoms, 5×5×5 k-mesh): 38 s on 4 vCPUs (Intel Xeon)."]}}